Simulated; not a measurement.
{"formula": "CdTe", "space_group": "F-43m", "property": "the optical frequencies, with the atoms that move in each", "method": {"name": "lattice dynamics at Γ, starting from the crystal as relaxed in r²SCAN0", "program": "our DFT code", "run_in": "r²SCAN0", "as_run": ["Our DFT code calculated the vibrations at Γ by perturbation theory in r²SCAN0, for the relaxed crystal."], "in_general": "The harmonic frequencies at the zone centre of the primitive cell are calculated in the ground state's own method and magnetic order, for a metal or an insulator. They leave out the longitudinal shift, anharmonicity and the rest of the zone, so they can't show that a crystal is stable. Against 15 or more crystals' measurements, r²SCAN's and HSE06's highest frequency was typically 2 or 3% off, more if soft. Our DFT code gives the force constants, or VASP the forces on displaced atoms, from which our own scripts take them. The scripts impose the crystal's symmetry and the acoustic sum rule, and find the modes."}, "notes": ["Our DFT code calculated the vibrations at Γ by perturbation theory in r²SCAN0, for the relaxed crystal."], "values": {"lowest_optical_vibration_at_Γ_in_cm⁻¹": 138, "highest_vibration_at_Γ_without_the_longitudinal_shift_in_cm⁻¹": 138}, "structure": {"cell": {"a": 6.538}, "sites": [["Cd", "4a", 0, 0, 0], ["Te", "4c", 0.25, 0.25, 0.25]], "relaxed_in": "r²SCAN0", "starting_structure": "a measured one from the Crystallography Open Database"}, "notes_on_the_results": {"notes": ["Optical vibrations at Γ in cm⁻¹: 138 (×3). Its kinetic energy is 53% Cd and 47% Te. In a polar crystal these are the transverse frequencies.", "Each element's frequency in cm⁻¹, if one of its atoms moved in every primitive cell, all in step, with the other atoms held, as a root mean square over sites and directions: Cd 101 and Te 95. The root mean square of all the frequencies at Γ, with the three acoustic ones as zero, is 98 cm⁻¹."]}, "run_times": {"this_calculation": ["Our DFT code, r²SCAN0 DFPT Γ-point phonons with their ground state (2 atoms, 7×7×7 k-mesh): 4.9 min on 16 vCPUs (Intel Xeon)."]}}